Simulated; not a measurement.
{"formula": "ZrB12", "space_group": "Fm-3m", "property": "relaxed structure and ground state", "method": {"name": "r²SCAN+D3", "program": "dft", "in_general": "The crystal is relaxed with density functional theory in a plane-wave PAW code, using r²SCAN+D3, with spin. That is r²SCAN, a meta-GGA functional, with the D3(BJ) correction for dispersion forces. DFT starts from a learned potential's guess (PET-MAD or PET-OMat) where that lies near the starting structure, and from the starting structure too where the guess goes far. A few collinear magnetic orders are tried wherever a moment survives, and the relaxation keeps the starting symmetry unless such an order lowers it. All this is at 0 K, for perfectly ordered crystals, without zero-point energy, spin–orbit coupling or a Hubbard U. D3 adds an attraction between pairs of atoms, whose strength goes by their elements and their numbers of neighbours. It is used with Becke–Johnson damping and without its three-body term. D4 has one, but its pair terms differ too, since they depend on charges and have other fitted numbers. In the binding between layers, chains or molecules, that difference outweighed the triples in about half of 38 crystals that we compared. For some elements the pairs' strength can change abruptly with the number of neighbours, which put steps of up to 75 meV per atom in the energies of their measured crystals as we scaled the cells. Such steps turned up with Cr, Mn, Fe, Co, Ni, Ge, Mo, Tc, Ru, Pd, In, Sn, W, Re, Tl and Pb, though seldom with some of them."}, "values": {"volume_Å3_per_atom": 7.69, "density_g_per_cm3": 3.67, "formation_energy_eV_per_atom": -0.238, "band_gap_eV": 0.0, "magnetic_order": "none"}, "structure": {"cell": {"a": 7.367}, "sites": [["Zr", "4a", 0, 0, 0], ["B", "48i", 0.5, 0.1696, 0.1696]], "relaxed_in": "r²SCAN+D3", "starting_structure": "a measured one from the Crystallography Open Database", "before_relaxation": {"space_group": "Fm-3m", "cell": {"a": 7.408}, "sites": [["Zr", "4a", 0, 0, 0], ["B", "48i", 0.5, 0.1698, 0.1698]]}}, "measured": ["Measured at 293 K: a = 7.408 Å (Zeitschrift für Kristallographie - New Crystal Structures 217, 301, 2002; COD 8100741). The relaxed volume is 1.6% smaller. In the measured cell, the relaxed fractional coordinates put every atom within 0.01 Å of its measured place."], "notes_on_the_results": {"notes": ["Relaxed ZrB₁₂: space group Fm-3m, 13 atoms in the primitive cell, 7.69 Å³ per atom, 3.67 g/cm³", "Neighbours: Zr has 24 B at 2.74 Å. B has 5 B (1 at 1.67 and 4 at 1.77 Å) and 2 Zr at 2.74 Å.", "Formation energy: −0.238 eV per atom, from ω-Zr (space group P6/mmm; r²SCAN+D3 puts this form 16 meV per atom lower than hcp Zr) and α-rhombohedral B (space group R-3m).", "Magnetism: no moments survive from a start with parallel spins.", "Band gap (r²SCAN+D3): none, so it is a metal. The density of states at the Fermi level, averaged over about 0.1 eV, is 0.10 per eV per atom."]}, "run_times": {"this_calculation": ["r²SCAN+D3 single point, 4 runs (13 atoms): from 4 s (7×7×7 k-mesh, light settings) to 5 s (7×7×7 k-mesh, spin-polarised, light settings) on 4 vCPUs (AMD EPYC), summing to 19 s.", "r²SCAN+D3 relaxation (13 atoms, 7×7×7 k-mesh, 5 steps): 5 s on 4 vCPUs (AMD EPYC).", "r²SCAN+D3 single point with band energies (13 atoms, 432 k-points, bands at 96 k-points): 8 s on 4 vCPUs (AMD EPYC).", "s-dftd3, D3 dispersion energies at several volumes (13 atoms): 1 s on 4 vCPUs (AMD EPYC).", "Together these used 2.2 vCPU-minutes."]}}